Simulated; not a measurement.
{"formula": "BaV(SO4)2", "space_group": "R-3", "property": "electric field gradients and quadrupole couplings", "method": {"name": "r²SCAN+U (U = 1 eV on V)", "program": "dft", "known_error": "In our tests on 74 crystals, none a known magnet or with a U, 83 quadrupole couplings lay typically 10% from the measured ones, but small ones can be far off, and in four salts with nearly degenerate d orbitals Fe's Mössbauer splittings were mostly 1.6 to 3 times too large."}, "notes": ["The gradients are for atoms at rest. Vzz is the tensor's principal value of largest size. A coupling is the size of eQVzz/h, for the isotope's tabulated quadrupole moment Q (Stone, IAEA, INDC(NDS)-0833, 2021). A site's number counts its element's sites in the structure's order.", "The gradients are those of the magnetic state, whose order, uneven filling of the orbitals or slight distortion can give a site a gradient or an asymmetry that the structure's symmetry forbids. Where it makes a site's atoms differ, the largest is given. An NQR line leaves out the hyperfine field of that order, which would split it.", "The remaining notes are on the crystal's structure and ground state.", "In our tests on oxides, the gap in r²SCAN with a U missed measured ones by 0.5 eV on average, and was about as often too wide as too narrow.", "r²SCAN+U can choose the wrong magnetic order, or give one to a crystal that really has none."], "caution": "The crystal's structure or ground state is in some doubt; see the notes after the results.", "values": {"sites": {"Ba": {"Vzz_1e21_V_per_m2": 5.81, "asymmetry": 0.0, "isotope": "137Ba", "quadrupole_coupling_size_MHz": 33.1, "highest_NQR_line_MHz": 16.6}, "V": {"Vzz_1e21_V_per_m2": -0.6, "asymmetry": 0.0, "Vzz_axis": "along c", "isotope": "51V", "quadrupole_coupling_size_MHz": 0.754, "highest_NQR_line_MHz": 0.162}, "S": {"Vzz_1e21_V_per_m2": -0.25, "asymmetry": 0.0, "isotope": "33S", "quadrupole_coupling_size_MHz": 0.415, "highest_NQR_line_MHz": 0.207}, "O1": {"Vzz_1e21_V_per_m2": 12.9, "asymmetry": 0.0, "isotope": "17O", "quadrupole_coupling_size_MHz": 7.99, "highest_NQR_line_MHz": 2.4}, "O2": {"Vzz_1e21_V_per_m2": 13.5, "asymmetry": 0.21, "isotope": "17O", "quadrupole_coupling_size_MHz": 8.38, "highest_NQR_line_MHz": 2.49}}}, "structure": {"cell": {"a": 4.932, "c": 22.141}, "sites": [["Ba", "3a", 0, 0, 0], ["V", "3b", 0, 0, 0.5], ["S", "6c", 0, 0, 0.2449], ["O", "6c", 0, 0, 0.312], ["O", "18f", 0.0133, 0.2922, 0.2246]], "relaxed_in": "r²SCAN+U (U = 1 eV on V)", "starting_structure": "a calculated one from the Alexandria database"}, "ground_state": {"method": "r²SCAN+U", "program": "dft", "energy_above_hull_meV_per_atom": 44, "magnetic_order": "ferromagnetic", "kind_of_order_is_decided_in_this_method": false}, "notes_on_the_results": {"notes": ["By Löwdin's projections, V's d orbitals hold 3.49 electrons, and dxy + dx²−y² − (dxz + dyz)/2 − dz² is +0.01, with z along the axis of Vzz. These counts move charge from anions to cations, so they compare only between sites with like neighbours, and to about 0.03 electron. A positive imbalance makes Vzz more positive, but uneven p orbitals, which aren't counted, often outweigh it.", "The remaining notes are on the crystal's structure and ground state.", "The magnetic order is undecided, since the lowest states are too close to rank with confidence."]}, "run_times": {"this_property": ["r²SCAN+U single point with electric field gradients (12 atoms, 256 k-points, spin-polarised): 12 s on 16 vCPUs (AMD EPYC).", "r²SCAN+U single point (12 atoms, 256 k-points, spin-polarised): 14 s on 16 vCPUs (AMD EPYC).", "Together these used 6.9 vCPU-minutes."]}}